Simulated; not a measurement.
{"formula": "Pd6Cu5S", "space_group": "Immm", "property": "optical response and colour of a metal", "method": {"name": "r²SCAN", "program": "dft", "known_error": "In our tests on 21 metals, its reflectance near 633 nm missed the measured one by 4 percentage points in the median, but by 19 to 28 in copper, TiN and AuAl₂, and in an earlier test by 38 in VN."}, "notes": ["The spectrum is that of independent particles, without local fields or spin–orbit coupling. The free electrons' damping isn't calculated, but taken as 0.1 eV. The transitions between bands are smeared by 0.1 eV, and their lifetimes, which would smooth peaks and dips, are left out.", "A reflectance is a flat surface's at normal incidence, and the colour is that of its mirror reflection in daylight. They and ε are means over polarisations. The film is free-standing and has that mean ε, and the sunlight is AM1.5G. The sphere is far smaller than the wavelength, and a value for a range is a mean over photon energy.", "r²SCAN puts the filled d bands of Cu too high, so any transitions from them begin too low, in a true metal by some tenths of an eV.", "The lowest plasmon is taken as the first energy at which ε₁ rises through zero with an ε₂ under 2, or under 5 if that zero is sharp."], "structure": {"cell": {"a": 4.101, "b": 6.447, "c": 12.194}, "sites": [["Pd", "4g", 0, 0.2701, 0], ["Pd", "8l", 0, 0.2326, 0.3399], ["Cu", "2b", 0, 0.5, 0.5], ["Cu", "4i", 0, 0, 0.1607], ["Cu", "4j", 0.5, 0, 0.3078], ["S", "2c", 0.5, 0.5, 0]], "relaxed_in": "r²SCAN", "starting_structure": "a calculated one from the Alexandria database"}, "values": {"unscreened_plasma_energy_of_free_electrons_eV": 3.18, "least_unscreened_plasma_energy_over_polarisations_eV": 2.91, "polarisation_of_plasmon_and_onset": "along b", "lowest_plasmon_eV": null, "interband_onset_eV": null, "reflectance_percent": {"450 nm": 53, "550 nm": 58, "633 nm": 59, "650 nm": 60}, "permittivity_at_633_nm": {"ε1": -5.5, "ε2": 20}, "interband_ε2": {"0.5 eV": 70, "0.75 eV": 59, "1 eV": 47, "1.25 eV": 37, "1.5 eV": 30, "2 eV": 19, "3 eV": 11, "5 eV": 6.1}, "plasmonic_quality_−ε1/ε2_at_633_nm": 0.28, "colour_CIELAB": {"L*": 81, "a*": 0, "b*": 4, "C*": 4}, "sunlight_absorbed_by_an_opaque_piece_percent": 38, "daylight_through_a_10_nm_film_percent": 25, "width_of_hyperbolic_range_eV": 0.0, "absorption_of_a_small_sphere_in_water_um2_per_um3": {"400 to 700 nm": 18, "700 to 1350 nm": 4.4}, "mean_interband_ε2_from_800_to_2500_nm": 47}, "ground_state": {"method": "r²SCAN", "program": "dft", "energy_above_hull_meV_per_atom": 59, "magnetic_order": "none"}, "notes_on_the_results": {"notes": ["The free electrons' plasma energy is 3.18 eV (3.2 along a, 3.4 along b and 2.9 along c). The plasmon is given for light polarised along b, where the crystal conducts best. That polarisation's ε₁ first rises through zero at 7.22 eV, but with an ε₂ of 3.7 that is too damped to count as a plasmon. With such a loss a zero counts only if its width is under a fifth of its energy, and this one's width is 3.62 eV. That polarisation has no plasmon up to 24 eV.", "For light polarised along b, the ε₂ of the transitions between bands is already over 1 at 0.3 eV, the lowest energy that is looked at, so no onset is given.", "At 633 nm, depending on the polarisation, it reflects 56% along a, 59% along b and 62% along c, a contrast of 6 points.", "The absorption of a small sphere of it in water has no strong, clear peak between 0.5 and 5 eV, but rises to 70 μm² per μm³ by 5 eV. The sphere's plasmon needs ε₁ near −3.5 and a small ε₂.", "From 6.50 eV to 7.66 eV, ε₁ is negative for one polarisation and positive for another, and that is the widest of several such stretches. But to count as hyperbolic it has to be larger in size than ε₂ in both, and no such range is 0.05 eV wide. Within that stretch it comes nearest at 7.28 eV, where ε is 0.48 + 3.7i along a, 0.14 + 3.6i along b and −0.45 + 3.5i along c."]}, "run_times": {"this_property": ["r²SCAN single point with independent-particle optics (12 atoms, 432 k-points, 187 bands, k·p interpolation between the k-points): 3.5 min on 4 vCPUs (AMD EPYC)."]}}